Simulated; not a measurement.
{"formula": "CdGa4P4S", "space_group": "R3m", "property": "point defect", "of": {"defect": "N on S's site"}, "method": {"name": "r²SCAN supercell at one k-point, searched from several starting structures in PBEsol, corrected for its size, and set against HSE06's band edges", "program": "VASP 6.6.1, with our DFT code for the band edges and the permittivity, and pydefect 0.10.1 for the correction", "known_error": "Twenty-four acceptors' levels were 0.26 eV from measured ones on average, and mostly too deep; formation energies were 0.5 eV off for Schottky and Frenkel pairs, nearly all in halides, and a like calculation of neutral oxygen vacancies was 0.8 eV off."}, "notes": ["Charges from +1 to −1 were calculated, in a supercell of 70 atoms whose images lie 10.3 Å apart. There, at one mean-value k-point, away from Γ, VASP relaxed ten defect structures with PBEsol, and then, with r²SCAN, the best at each charge that the defect held. A relaxation stops, often at its first step in the second functional, once it is predicted to gain under 4 meV more in the first or 8 meV in the second, and that gain is counted. One that runs out of steps may have up to 50 meV left. The size correction (after Kumagai and Oba) uses a static permittivity of 11.1 to 11.2 by axis.", "N₂ is taken as no richer than at 1000 K and 1 bar, and all else is at 0 K.", "Only the nearest neighbours are listed, so longer bonds may be left out.", "The remaining notes are on the crystal's structure and ground state.", "The gap in r²SCAN is typically 20 to 30% too narrow, by our tests."], "caution": "Some of these results are doubtful; see the notes after them.", "values": {"host_band_gap_eV": 2.36, "stable_charges": [0, -1], "transition_levels": [{"charges": "0/-1", "above_valence_band_eV": 0.06, "below_conduction_band_eV": 2.3, "kind": "shallow acceptor"}], "formation_energy_with_fermi_level_at_valence_band_top_eV": {"0": 2.31, "-1": 2.37}, "formation_energy_with_fermi_level_in_mid_gap_eV": 1.19, "growth_for_these_energies": {"favours_the_defect": "most", "chemical_potentials_from_elements_at_0_K_eV": {"N": -1.03, "S": -1.62}, "in_equilibrium_with": ["the phases into which the crystal would decompose, in its place", "elemental Cd", "N₂ gas at 1000 K and 1 bar", "solid CdS from the Materials Project"]}}, "structure": {"cell": {"a": 3.885, "c": 48.454}, "sites": [["Cd", "3a", 0, 0, 0], ["Ga", "3a", 0, 0, 0.1969], ["Ga", "3a", 0, 0, 0.4007], ["Ga", "3a", 0, 0, 0.5947], ["Ga", "3a", 0, 0, 0.7988], ["P", "3a", 0, 0, 0.0516], ["P", "3a", 0, 0, 0.2459], ["P", "3a", 0, 0, 0.4497], ["P", "3a", 0, 0, 0.8478], ["S", "3a", 0, 0, 0.6421]], "relaxed_in": "r²SCAN", "starting_structure": "a calculated one, made by putting other elements into a structure from the Materials Project or the Crystallography Open Database and relaxing it with the learned potential PET-OMat"}, "ground_state": {"method": "r²SCAN", "program": "our DFT code", "energy_above_hull_meV_per_atom": 21, "magnetic_order": "none"}, "notes_on_the_results": {"notes": ["Aligned by the mean electrostatic potential, HSE06's valence-band top lies 0.25 eV below r²SCAN's, and its conduction-band bottom 0.20 eV above r²SCAN's, whose gap is 1.91 eV with the supercell's settings. Unless it is said below, a deep level stays put while those edges move, so its depth changes by that edge's shift.", "The level (0/−1) is shallow: no deeper state of its hole was found by a search that began in PBEsol, and a hydrogen-like model with a calculated band mass of 0.54 free-electron masses binds it by roughly 0.059 eV.", "At a charge of −1, it has 1 Ga at 1.89 Å and 3 Cd at 2.20 Å, where S had 1 Ga at 2.30 Å and 3 Cd at 2.54 Å.", "These energies put the crystal 21 meV per atom above its competing phases of other formulas, which is within the functional's error, so it is taken as level with them, which narrows the chemical potentials' range or fixes them.", "With the Fermi level at the valence-band top, the formation energy is 3.68 eV at a charge of +1. By these runs that charge is never stable, and in a larger cell the defect may not keep it."]}, "run_times": {"this_property": ["Our DFT code, r²SCAN single point (10 atoms, 49 k-points): 6 s on 4 vCPUs (Intel Xeon Platinum 8375C).", "Our DFT code, HSE06 single point with band energies (10 atoms, 49 k-points, bands at 1 k-point): 39 s on 16 vCPUs (AMD EPYC).", "Our DFT code, r²SCAN single point with band energies (10 atoms, 121 k-points, bands at 4 k-points): 23 s on 4 vCPUs (Intel Xeon Platinum 8259CL).", "Our DFT code, r²SCAN DFPT Γ-point phonons, permittivity and Born charges with their ground state (10 atoms, 100 k-points, 675-point k-mesh for the density and further k-points of its own for the field's response): 76 s on 16 vCPUs (Intel Xeon).", "pydefect, finite-size charge corrections, 9 runs: 2 to 3 s each on 4 vCPUs (AMD EPYC), summing to 23 s.", "Its runs, timed or not, include those on the perfect crystal, and any on an element, but not those behind its hull of competing phases."]}}